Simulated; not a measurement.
{"subject": "Diffusion of Ga along the Σ5 (310)[001] symmetric tilt boundary of Mo (bcc)", "series": ["Solutes and the host's own atoms diffusing along the Σ5 (310)[001] symmetric tilt boundary of Mo (bcc), in which the moving element changes", "Diffusion of Ga along grain boundaries of Mo (bcc), in which the boundary changes", "Diffusion of Ga along the Σ5 (310)[001] symmetric tilt boundary of metals, in which the host changes"], "method": "Plane-wave PAW r²SCAN, at a cutoff of 450 eV, with no spin–orbit coupling, zero-point energy, tunnelling or entropy. The periodic cell has 130 sites and one defect, 9.3 Å from its images. Its size is fixed, as are the atoms at its second boundary, 13.2 Å away. The perfect crystal's cell has 128 sites, and meshes that are about as dense. A learned potential proposed the defect's forms and the hops between them, some of several atoms at once, within about 4.5 Å of the boundary. An optimiser of ours then relaxed on r²SCAN's forces the forms that might be lowest, and the forms and saddles of the lowest routes, aiming at 0.03 eV/Å, on 5 k-points and with a Gaussian smearing of 0.25 eV. Those runs had no spin. Hops in which atoms pass from site to site in a ring round the cell were left out. Each relaxed hop was traced from end to end, in steps that move no atom by more than about 1 Å, so a short one may have no points but its ends and its top. No frequencies were calculated. Each energy is a single point on 26 k-points, with a search for lower electronic states, extrapolated from a smearing of 0.15 eV. There the program solves a few k-points and interpolates to the rest, and the search's trials take a coarser mesh. The other methods are such single points on r²SCAN's deciding structures, on 26 k-points, scaled to their own volume of Mo: PBEsol (300 eV, lengths × 0.9932) and RPBE (300 eV, lengths × 1.008). Lengths, charges and moments are r²SCAN's. A route is a chain of hops that carries Ga on without end, at least partly along the named direction, and its migration barrier is its highest point over that defect's lowest form. A guest and its vacancy or extra atom travel together, within about half the cell's width, so routes on which they part are left out. Each activation energy counts from the lowest state in its own cell, so where the boundary binds the mover it can have a higher one than the crystal and still carry more. An activation energy adds the cost of forming that defect from the lowest state of Ga in the same cell, with the host's atoms taken from or given to the perfect crystal.", "known_errors": "In random cases without a gap, a second search, twice as hard and on another potential, changed the easiest direction's value by 0.03 eV on average (2% of the mean value), and by over 0.1 eV in 4 of 32, and the other direction's by 0.02 eV on average (1% of the mean value), and by over 0.1 eV in 3 of 32. In tests, mostly of metals' grain boundaries, a new search in a cell of about twice the area changed the easiest direction's value by 0.15 eV on average (8% of the mean value), and by over 0.1 eV in 7 of 12, and the other direction's by 0.13 eV on average (6% of the mean value), and by over 0.1 eV in 3 of 11. One ordered boundary or interface at 0 K isn't a real one, which is more disordered and has many routes.", "lab_check": "This sort missed its lab check, of activation energies in metals. Differences between guests in one metal were off by 0.41 eV, or 148% of their measured size. Differences between metals' self-diffusion were off by 0.50 eV, or 54% of their measured size. Most guests' measurements are of the triple product, which includes segregation, and were compared with the route's top over the guest in the perfect crystal. The median of three of our higher-energy boundaries stood for a polycrystal. Each was taken in its easiest direction, though a real polycrystal needs the harder ones too.", "clean_boundary": {"method": "r²SCAN", "crystal": "bcc", "sigma": 5, "disorientation_deg": 36.87, "energy_J_m2": 1.835, "excess_volume_A": 0.24, "work_of_separation_J_m2": 4.91, "roomiest_hole_radius_A": 2.19, "roomiest_hole_radius_in_the_bulk_A": 1.76, "repeat_in_coincidence_cells": 1, "found_by": "A search of 1,734 trials on interatomic potentials, ranked by the learned PET-MAD, varied the grains' slide, the boundary's number of atoms and its repeat, at the crystal's composition. r²SCAN relaxed the lowest candidates, and this is the lowest of those that ended soundly, or the simplest that ties with it."}, "doubts": ["Some of these results are doubtful; see the notes after them."], "in_the_perfect_crystal": [{"defect": "Ga on a site", "searched": {"PET-MAD": {"starts": 5, "forms": 1}, "r²SCAN": {"forms": 1}}, "forms": [{"form": "A", "Ga": {"neighbours_A": {"Mo": [2.76, 2.76, 2.76, 2.76, 2.76, 2.76, 2.76, 2.76, 3.11, 3.11, 3.11, 3.11, 3.11, 3.11]}, "next_atom_beyond_those_A": 4.46, "Voronoi_volume_A3": 15.9, "from_the_nearest_Mo_site_A": 0.0, "Bader_charge_e": -0.21}, "over_the_lowest_form_eV": {"r²SCAN": 0.0}}], "lowest_form_over_the_lowest_state_of_Ga_here_eV": {"r²SCAN": 0.0, "PBEsol": 0.0, "RPBE": 0.0}}, {"defect": "Ga in place of Mo, with one Mo vacancy", "searched": {"PET-MAD": {"starts": 25, "forms": 5, "paths": 8}, "r²SCAN": {"forms": 2, "paths": 2}}, "forms": [{"form": "A", "Ga": {"neighbours_A": {"Mo": [2.71, 2.71, 2.72, 2.8, 2.8, 2.8, 2.92, 3.0, 3.0, 3.0, 3.22, 3.22, 3.22]}, "next_atom_beyond_those_A": 4.29, "Voronoi_volume_A3": 17.7, "from_the_nearest_Mo_site_A": 0.19, "Bader_charge_e": -0.21}, "emptiest_Mo_site_before_it_was_emptied": {"neighbours_A": {"Mo": [2.73, 2.73, 2.73, 2.73, 2.73, 2.73, 2.73, 2.73, 3.15, 3.15, 3.15, 3.15, 3.15, 3.15]}, "next_atom_beyond_those_A": 4.46, "Voronoi_volume_A3": 15.6}, "nearest_atom_to_that_site_now_A": 2.54, "Ga_to_that_A": 2.54, "over_the_lowest_form_eV": {"r²SCAN": 0.0}}, {"form": "B", "Ga": {"neighbours_A": {"Mo": [2.75, 2.75, 2.75, 2.75, 2.77, 2.77, 2.77, 2.77, 3.1, 3.1, 3.1, 3.1, 3.14]}, "next_atom_beyond_those_A": 4.42, "Voronoi_volume_A3": 16.2, "from_the_nearest_Mo_site_A": 0.02, "Bader_charge_e": -0.3}, "emptiest_Mo_site_before_it_was_emptied": {"neighbours_A": {"Mo": [2.73, 2.73, 2.73, 2.73, 2.73, 2.73, 2.73, 2.73, 3.15, 3.15, 3.15, 3.15, 3.15, 3.15]}, "next_atom_beyond_those_A": 4.46, "Voronoi_volume_A3": 15.6}, "nearest_atom_to_that_site_now_A": 2.71, "Ga_to_that_A": 3.13, "over_the_lowest_form_eV": {"r²SCAN": 0.36}}], "lowest_form_over_the_lowest_state_of_Ga_here_eV": {"r²SCAN": 2.8, "PBEsol": 2.75, "RPBE": 2.51}, "main_hops": [{"hop": 1, "between_forms": ["A", "A"], "atoms_that_move_A": [["Ga", 2.35]], "Ga_at_the_top": {"neighbours_A": {"Mo": [2.65, 2.65, 2.65, 2.65, 2.65, 2.65]}, "next_atom_beyond_those_A": 3.4, "Voronoi_volume_A3": 19.3, "Bader_charge_e": -0.13}, "top_over_its_two_ends_eV": {"r²SCAN": [0.46, 0.46]}, "top_over_the_lowest_form_eV": {"r²SCAN": 0.46}}, {"hop": 2, "between_forms": ["A", "B"], "atoms_that_move_A": [["Mo", 2.69]], "Mo_at_the_top": {"neighbours_A": {"Mo": [2.64, 2.65, 2.66, 2.69, 2.69], "Ga": [2.68]}, "next_atom_beyond_those_A": 3.28, "Voronoi_volume_A3": 19.2, "Bader_charge_e": 0.14}, "top_over_its_two_ends_eV": {"r²SCAN": [1.51, 1.15]}, "top_over_the_lowest_form_eV": {"r²SCAN": 1.51}}], "lowest_route_in_any_direction": {"hops_in_a_repeat": 5, "repeat_A": 2.74, "highest_hop": 2, "migration_barrier_eV": {"r²SCAN": 1.51, "PBEsol": 1.4, "RPBE": 1.36}}}, {"defect": "Ga as an interstitial, or on a site beside an interstitial Mo atom", "not_calculated": "The learned potential put this defect's forms, and any routes that it found, over 1 eV above another's."}], "at_the_boundary": [{"defect": "Ga on a site", "searched": {"PET-MAD": {"starts": 21, "forms": 5}, "r²SCAN": {"forms": 3}}, "forms": [{"form": "A", "Ga": {"height_A": 1.26, "neighbours_A": {"Mo": [2.57, 2.65, 2.68, 2.69, 2.71, 2.72, 2.98, 3.01, 3.02, 3.04, 3.24, 3.26]}, "next_atom_beyond_those_A": 3.48, "Voronoi_volume_A3": 16.4, "from_the_nearest_Mo_site_A": 0.14, "Bader_charge_e": -0.3}, "over_the_lowest_form_eV": {"r²SCAN": 0.0}}], "lowest_form_over_the_lowest_state_of_Ga_here_eV": {"r²SCAN": 0.0, "PBEsol": 0.0, "RPBE": 0.0}}, {"defect": "Ga in place of Mo, with one Mo vacancy", "not_calculated": "The learned potential put this defect's forms, and any routes that it found, over 1 eV above another's."}, {"defect": "Ga as an interstitial, or on a site beside an interstitial Mo atom", "searched": {"PET-MAD": {"starts": 155, "forms": 41, "paths": 352}, "r²SCAN": {"forms": 3, "paths": 4, "further_tops_looked_at": 10}}, "forms": [{"form": "A", "Ga": {"height_A": 0.0, "neighbours_A": {"Mo": [2.41, 2.41, 2.48, 2.48, 2.52, 2.52, 2.57, 2.57, 3.08]}, "next_atom_beyond_those_A": 3.73, "Voronoi_volume_A3": 12.9, "from_the_nearest_Mo_site_A": 2.01, "Bader_charge_e": -0.61}, "over_the_lowest_form_eV": {"r²SCAN": 0.0}}, {"form": "B", "Ga": {"height_A": 1.26, "neighbours_A": {"Mo": [2.41, 2.41, 2.59, 2.6, 2.61, 2.66, 2.69, 2.82, 2.89]}, "next_atom_beyond_those_A": 3.37, "Voronoi_volume_A3": 14.4, "from_the_nearest_Mo_site_A": 0.97, "Bader_charge_e": -0.48}, "Mo_atom_farthest_off_a_site": {"height_A": 0.4, "neighbours_A": {"Mo": [2.38, 2.54, 2.56, 2.63, 2.63, 2.76, 2.87], "Ga": [2.41]}, "next_atom_beyond_those_A": 3.0, "Voronoi_volume_A3": 14.2, "from_the_nearest_Mo_site_A": 1.51}, "Ga_to_that_A": 2.41, "host_atoms_well_off_their_sites": 1, "over_the_lowest_form_eV": {"r²SCAN": 0.53}}], "lowest_form_over_the_lowest_state_of_Ga_here_eV": {"r²SCAN": 1.29, "PBEsol": 1.27, "RPBE": 1.28}, "main_hops": [{"hop": 1, "between_forms": ["A", "B"], "atoms_that_move_A": [["Ga", 2.52], ["Mo", 1.57]], "Ga_at_the_top": {"height_A": 0.91, "neighbours_A": {"Mo": [2.44, 2.46, 2.46, 2.49, 2.59, 2.73, 2.96]}, "next_atom_beyond_those_A": 3.24, "Voronoi_volume_A3": 15.5, "Bader_charge_e": -0.35}, "top_over_its_two_ends_eV": {"r²SCAN": [1.35, 0.82]}, "top_over_the_lowest_form_eV": {"r²SCAN": 1.35}}], "lowest_route_along_[001]": {"hops_in_a_repeat": 3, "repeat_A": {"[001]": 1.58, "[1-30]": 4.98}, "highest_hop": 1, "migration_barrier_eV": {"r²SCAN": 1.35, "PBEsol": 1.15, "RPBE": 1.12}}, "lowest_route_along_[1-30]": {"hops_in_a_repeat": 3, "repeat_A": {"[001]": 1.58, "[1-30]": 4.98}, "highest_hop": 1, "migration_barrier_eV": {"r²SCAN": 1.35, "PBEsol": 1.15, "RPBE": 1.12}}}], "result": {"in the perfect crystal": {"carried_in_r²SCAN_by": "Ga in place of Mo, with one Mo vacancy", "activation_energy_eV": {"r²SCAN": 4.32, "PBEsol": 4.14, "RPBE": 3.87}}, "along [001]": {"carried_in_r²SCAN_by": "Ga as an interstitial, or on a site beside an interstitial Mo atom", "activation_energy_eV": {"r²SCAN": 2.64, "PBEsol": 2.42, "RPBE": 2.39}}, "along [1-30]": {"carried_in_r²SCAN_by": "Ga as an interstitial, or on a site beside an interstitial Mo atom", "activation_energy_eV": {"r²SCAN": 2.64, "PBEsol": 2.42, "RPBE": 2.39}}, "segregation_energy_eV_negative_if_bound": {"r²SCAN": -0.38, "PBEsol": -0.32, "RPBE": -0.33}, "easiest_top_over_the_lowest_state_in_the_perfect_crystal_eV": {"r²SCAN": 2.26, "PBEsol": 2.1, "RPBE": 2.06}, "easiest_direction_less_the_perfect_crystal_eV": {"r²SCAN": -1.68, "PBEsol": -1.73, "RPBE": -1.48}, "agreement": "The methods agree on the sign. In r²SCAN, PBEsol and RPBE the activation energy is lower along the boundary. They span 0.25 eV, or 14% of the largest.", "with_the_segregation_energy_counted": {"about": "That difference plus the segregation energy is the change in the activation energy of the flux of Ga, while it's dilute and in equilibrium with the perfect crystal. A strongly bound one soon fills its sites, and then gains less.", "easiest_direction_less_the_perfect_crystal_eV": {"r²SCAN": -2.06, "PBEsol": -2.05, "RPBE": -1.81}, "agreement": "The methods agree on the sign. In r²SCAN, PBEsol and RPBE that flux has a lower activation energy along the boundary. They span 0.25 eV, or 12% of the largest."}, "log10_rates": {"about": "The common logarithm of (kT/h) exp(−E/kT), per second, with that activation energy as E. The prefactor is assumed, and entropies and correlation are left out, so it may be off by a few powers of ten.", "at_100_C": {"easiest direction": {"r²SCAN": -22.8, "PBEsol": -19.8, "RPBE": -19.4, "spread": 3.4}, "perfect crystal": {"r²SCAN": -45.5, "PBEsol": -43.0, "RPBE": -39.4, "spread": 6.1}}, "at_400_C": {"easiest direction": {"r²SCAN": -6.6, "PBEsol": -5.0, "RPBE": -4.7, "spread": 1.9}, "perfect crystal": {"r²SCAN": -19.2, "PBEsol": -17.8, "RPBE": -15.8, "spread": 3.4}}}}, "structures": {"of": "Ga as an interstitial, or on a site beside an interstitial Mo atom, at the boundary, relaxed in r²SCAN", "cell_A": [[7.8769, 4.9818, 0.0], [-7.8769, 4.9818, 0.0], [0.0, 0.0, 26.3914]], "boundary_at_z_A": 13.2, "symbols": "Mo Mo Mo Mo Mo Mo Mo Mo Mo Mo Mo Mo Mo Mo Mo Mo Mo Mo Mo Mo Mo Mo Mo Mo Mo Mo Mo Mo Mo Mo Mo Mo Mo Mo Mo Mo Mo Mo Mo Mo Mo Mo Mo Mo Mo Mo Mo Mo Mo Mo Mo Mo Mo Mo Mo Mo Mo Mo Mo Mo Mo Mo Mo Mo Mo Mo Mo Mo Mo Mo Mo Mo Mo Mo Mo Mo Mo Mo Mo Mo Mo Mo Mo Mo Mo Mo Mo Mo Mo Mo Mo Mo Mo Mo Mo Mo Mo Mo Mo Mo Mo Mo Mo Mo Mo Mo Mo Mo Mo Mo Mo Mo Mo Mo Mo Mo Mo Mo Mo Mo Mo Mo Mo Mo Mo Mo Mo Mo Mo Mo Ga", "lowest_form_A": [[-3.15, 9.43, 0.0], [-3.57, 6.48, 1.19], [-2.73, 6.48, 25.2], [0.0, 9.43, 0.0], [-0.42, 6.48, 1.19], [0.42, 6.48, 25.2], [1.58, 4.44, 0.0], [1.15, 1.5, 1.19], [2.0, 1.5, 25.2], [3.15, 9.43, 0.0], [2.73, 6.48, 1.19], [3.57, 6.48, 25.2], [6.3, 9.43, 0.0], [5.88, 6.48, 1.19], [6.72, 6.48, 25.2], [-1.88, 8.48, 2.1], [-1.9, 5.47, 3.1], [-3.45, 7.48, 4.09], [-1.87, 9.46, 5.07], [-1.86, 6.48, 6.06], [-3.43, 8.48, 7.05], [-3.43, 5.48, 8.06], [-1.84, 7.46, 9.04], [-0.27, 9.46, 10.04], [-3.39, 6.44, 11.04], [-1.91, 8.45, 11.97], [-1.59, 5.55, 13.2], [-1.24, 8.43, 14.42], [-2.9, 6.47, 15.33], [-2.87, 9.47, 16.34], [-1.3, 7.47, 17.36], [-2.88, 5.49, 18.34], [-2.86, 8.48, 19.33], [-1.28, 6.48, 20.33], [-1.28, 9.46, 21.32], [-2.84, 7.48, 22.3], [-4.4, 5.47, 23.3], [-1.27, 8.48, 24.3], [1.27, 8.48, 2.1], [1.25, 5.47, 3.09], [-0.3, 7.48, 4.09], [1.28, 9.46, 5.07], [1.28, 6.47, 6.06], [-0.28, 8.47, 7.06], [-0.28, 5.48, 8.06], [1.3, 7.47, 9.04], [2.88, 9.46, 10.04], [-0.26, 6.46, 11.07], [1.21, 8.45, 11.98], [1.58, 5.42, 13.19], [1.94, 8.45, 14.42], [0.29, 6.49, 15.33], [0.27, 9.46, 16.35], [1.85, 7.47, 17.35], [0.28, 5.49, 18.34], [0.29, 8.48, 19.32], [1.87, 6.48, 20.33], [1.88, 9.46, 21.32], [0.3, 7.48, 22.3], [-1.25, 5.47, 23.3], [1.88, 8.48, 24.3], [2.84, 3.5, 2.1], [2.83, 0.49, 3.09], [1.27, 2.5, 4.09], [2.85, 4.49, 5.07], [2.86, 1.49, 6.05], [1.29, 3.49, 7.06], [1.3, 0.49, 8.03], [2.89, 2.48, 8.99], [4.5, 4.53, 9.98], [1.32, 1.44, 10.89], [3.04, 3.61, 11.76], [3.23, 0.44, 13.18], [3.52, 3.51, 14.41], [1.83, 1.44, 15.5], [1.85, 4.5, 16.37], [3.43, 2.49, 17.36], [1.85, 0.49, 18.36], [1.86, 3.49, 19.33], [3.44, 1.49, 20.33], [3.45, 4.48, 21.32], [1.88, 2.5, 22.3], [0.32, 0.49, 23.3], [3.46, 3.5, 24.3], [4.42, 8.48, 2.1], [4.41, 5.47, 3.09], [2.85, 7.48, 4.1], [4.43, 9.46, 5.08], [4.43, 6.48, 6.06], [2.86, 8.47, 7.07], [2.87, 5.49, 8.06], [4.45, 7.47, 9.04], [6.02, 9.47, 10.05], [2.87, 6.49, 11.06], [4.39, 8.43, 11.97], [4.75, 5.55, 13.19], [5.06, 8.45, 14.43], [3.42, 6.46, 15.32], [3.42, 9.46, 16.35], [4.99, 7.46, 17.36], [3.43, 5.48, 18.33], [3.44, 8.47, 19.33], [5.01, 6.48, 20.33], [5.03, 9.46, 21.32], [3.45, 7.48, 22.3], [1.9, 5.47, 23.3], [5.03, 8.48, 24.3], [7.57, 8.48, 2.1], [7.56, 5.47, 3.09], [6.0, 7.48, 4.09], [7.58, 9.46, 5.08], [7.59, 6.48, 6.06], [6.02, 8.48, 7.07], [6.04, 5.49, 8.05], [7.6, 7.47, 9.03], [9.18, 9.48, 10.02], [6.06, 6.47, 11.06], [7.51, 8.49, 11.98], [7.8, 5.42, 13.21], [7.99, 8.6, 14.63], [6.55, 6.44, 15.35], [6.53, 9.52, 16.41], [8.14, 7.46, 17.4], [6.58, 5.48, 18.34], [6.58, 8.48, 19.34], [8.17, 6.47, 20.34], [8.18, 9.47, 21.32], [6.61, 7.48, 22.3], [5.05, 5.47, 23.3], [8.18, 8.48, 24.3], [1.58, 2.34, 13.2]], "top_of_the_easiest_route_A": [[-3.15, 9.43, 0.0], [-3.57, 6.48, 1.19], [-2.73, 6.48, 25.2], [0.0, 9.43, 0.0], [-0.42, 6.48, 1.19], [0.42, 6.48, 25.2], [1.58, 4.44, 0.0], [1.15, 1.5, 1.19], [2.0, 1.5, 25.2], [3.15, 9.43, 0.0], [2.73, 6.48, 1.19], [3.57, 6.48, 25.2], [6.3, 9.43, 0.0], [5.88, 6.48, 1.19], [6.72, 6.48, 25.2], [-1.88, 8.51, 2.1], [-1.9, 5.52, 3.1], [-3.46, 7.56, 4.09], [-1.87, 9.56, 5.07], [-1.87, 6.59, 6.06], [-3.44, 8.61, 7.05], [-3.43, 5.64, 8.05], [-1.86, 7.65, 9.02], [-0.27, 9.69, 10.01], [-3.39, 6.69, 11.05], [-1.83, 8.78, 11.91], [-1.7, 5.71, 13.08], [-0.72, 8.13, 14.16], [-2.83, 6.23, 15.43], [-2.82, 9.22, 16.34], [-1.25, 7.3, 17.34], [-2.88, 5.33, 18.36], [-2.85, 8.33, 19.32], [-1.28, 6.37, 20.33], [-1.27, 9.37, 21.31], [-2.84, 7.4, 22.29], [-4.4, 5.42, 23.3], [-1.26, 8.45, 24.3], [1.27, 8.51, 2.1], [1.25, 5.52, 3.09], [-0.31, 7.56, 4.09], [1.28, 9.56, 5.07], [1.28, 6.59, 6.05], [-0.29, 8.61, 7.05], [-0.29, 5.65, 8.05], [1.29, 7.65, 9.01], [2.89, 9.68, 10.01], [-0.29, 6.7, 11.03], [1.26, 8.73, 11.92], [1.28, 5.91, 12.98], [2.16, 8.21, 14.25], [0.31, 6.18, 15.42], [0.34, 9.29, 16.29], [1.88, 7.31, 17.33], [0.29, 5.33, 18.39], [0.3, 8.34, 19.31], [1.88, 6.36, 20.33], [1.88, 9.37, 21.31], [0.31, 7.41, 22.29], [-1.25, 5.42, 23.31], [1.89, 8.45, 24.3], [2.85, 3.53, 2.1], [2.83, 0.54, 3.09], [1.27, 2.58, 4.09], [2.85, 4.58, 5.07], [2.86, 1.61, 6.04], [1.28, 3.63, 7.05], [1.29, 0.67, 8.05], [2.88, 2.66, 8.99], [4.47, 4.7, 9.99], [1.35, 1.71, 11.03], [2.93, 3.74, 11.76], [3.1, 0.71, 13.15], [4.54, 3.17, 13.96], [1.79, 1.36, 15.34], [1.8, 4.27, 16.52], [3.43, 2.32, 17.32], [1.86, 0.35, 18.32], [1.87, 3.34, 19.36], [3.44, 1.38, 20.31], [3.46, 4.39, 21.32], [1.88, 2.42, 22.31], [0.33, 0.43, 23.3], [3.46, 3.47, 24.3], [4.43, 8.51, 2.09], [4.41, 5.52, 3.09], [2.84, 7.56, 4.09], [4.43, 9.56, 5.07], [4.44, 6.59, 6.05], [2.86, 8.61, 7.05], [2.86, 5.65, 8.04], [4.45, 7.65, 9.03], [6.03, 9.68, 10.02], [2.85, 6.72, 11.0], [4.38, 8.7, 11.95], [4.46, 5.9, 13.01], [5.03, 8.32, 14.36], [3.38, 6.15, 15.37], [3.41, 9.3, 16.34], [4.98, 7.27, 17.33], [3.45, 5.32, 18.36], [3.44, 8.34, 19.32], [5.02, 6.36, 20.32], [5.03, 9.37, 21.32], [3.46, 7.41, 22.3], [1.9, 5.42, 23.3], [5.04, 8.45, 24.3], [7.58, 8.51, 2.1], [7.56, 5.52, 3.1], [6.0, 7.56, 4.09], [7.58, 9.56, 5.07], [7.58, 6.59, 6.06], [6.01, 8.61, 7.05], [6.02, 5.66, 8.04], [7.6, 7.65, 9.03], [9.17, 9.67, 9.99], [6.04, 6.72, 11.04], [7.63, 8.66, 11.97], [7.89, 5.77, 13.1], [7.65, 8.35, 14.48], [6.48, 6.16, 15.34], [6.52, 9.29, 16.49], [8.12, 7.28, 17.35], [6.59, 5.32, 18.32], [6.59, 8.32, 19.36], [8.17, 6.36, 20.32], [8.18, 9.37, 21.33], [6.61, 7.4, 22.3], [5.05, 5.42, 23.3], [8.19, 8.45, 24.3], [2.18, 3.76, 14.11]]}, "notes_on_the_results": {"doubts": ["For Ga as an interstitial, or on a site beside an interstitial Mo atom, at the boundary: at its highest point in either direction the two sides have sheared by 0.4 Å, which one defect couldn't do to a wide boundary, so that barrier may depend on the cell's width."]}, "run_times": ["search for forms and paths on the learned potential PET-MAD, 16 runs (127 to 131 atoms): 3 to 3,498 s each on 8 vCPUs (AMD EPYC, Intel Xeon).", "search for forms and paths on the learned potential PET-MAD, 2 runs (129 to 131 atoms): 1,348 to 1,505 s each on 16 vCPUs (AMD EPYC).", "force constants on the learned potential PET-MAD, from which DFT's optimiser starts, 6 runs (130 to 131 atoms): 34 to 68 s each on 8 vCPUs (AMD EPYC, Intel Xeon).", "r²SCAN relaxations of forms, paths and saddles in the DFT code, 10 runs (130 to 131 atoms): 11 to 76 s each on one H100.", "r²SCAN single point, with a search for lower electronic states, in the DFT code, 9 runs (127 to 131 atoms): 32 to 47 s each on one H100.", "PBEsol stresses of the perfect crystal, for its lattice, in the DFT code (1 atoms): 5 s on 16 vCPUs (AMD EPYC).", "PBEsol single point, with a search for lower electronic states, in the DFT code, 6 runs (127 to 131 atoms): 20 to 23 s each on one H100.", "RPBE stresses of the perfect crystal, for its lattice, in the DFT code (1 atoms): 4 s on 16 vCPUs (AMD EPYC).", "RPBE single point, with a search for lower electronic states, in the DFT code, 6 runs (127 to 131 atoms): 15 to 24 s each on one H100.", "r²SCAN single point, with a search for lower electronic states, in the DFT code, 2 runs (128 to 130 atoms): 265 to 606 s each on 16 vCPUs (AMD EPYC).", "PBEsol single point, with a search for lower electronic states, in the DFT code, 2 runs (128 to 130 atoms): 143 to 260 s each on 16 vCPUs (AMD EPYC).", "RPBE single point, with a search for lower electronic states, in the DFT code, 2 runs (128 to 130 atoms): 108 to 254 s each on 16 vCPUs (AMD EPYC).", "r²SCAN relaxations of forms, paths and saddles in the DFT code, 5 runs (127 to 128 atoms): 398 to 1,197 s each on 8 vCPUs (AMD EPYC 9755)."]}